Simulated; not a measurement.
{"formula": "Cs2MgCl4", "space_group": "Pnma", "property": "Bader charges", "method": {"name": "r²SCAN+rVV10, with Bader's analysis of the density", "program": "our DFT code", "known_error": "In our tests on over 100 crystals, our DFT code's and VASP's mean charges of an element differed by 0.01 e in the median, and by about 0.3 e at most, in perchlorates, where our DFT code's match a calculation with all the electrons."}, "notes": ["A Bader charge is not an oxidation state: in a salt it's usually smaller, and in an alloy it also counts how the atoms share the space.", "Our own script averages the atoms' charges, and gives any maximum of the density on a bond between two like atoms of a non-metal or metalloid to those atoms.", "The remaining notes are on the crystal's structure and ground state.", "A real form can lie above another if it is made at high pressure or temperature. DFT can also misrank two forms, as r²SCAN puts rutile above anatase, and hcp Co above bcc.", "The gap of a halide in r²SCAN+rVV10 is typically 25 to 35% too narrow, by our tests."], "caution": "The crystal's structure or ground state is in some doubt; see the notes after the results.", "values": {"mean_charges_e": {"Cs": 0.88, "Mg": 1.71, "Cl": -0.87}, "mean_basin_volumes_Å3": {"Cs": 38.7, "Mg": 5.8, "Cl": 37.4}}, "structure": {"cell": {"a": 9.783, "b": 7.346, "c": 12.96}, "sites": [["Cs", "4c", 0.0234, 0.25, 0.1749], ["Cs", "4c", 0.3628, 0.25, 0.9046], ["Mg", "4c", 0.2673, 0.25, 0.5776], ["Cl", "4c", 0.0032, 0.25, 0.9015], ["Cl", "4c", 0.1881, 0.25, 0.4087], ["Cl", "8d", 0.1722, -0.0049, 0.6534]], "relaxed_in": "r²SCAN+rVV10", "starting_structure": "a measured one from the Crystallography Open Database"}, "ground_state": {"method": "r²SCAN+rVV10", "program": "our DFT code", "energy_above_hull_meV_per_atom": 30, "magnetic_order": "none"}, "notes_on_the_results": {"notes": ["The remaining notes are on the crystal's structure and ground state.", "Another structure of this formula, one built by analogy with a form of Cs₂CaCl₄, in space group I4/mmm, lies 28 meV per atom below the crystal."]}, "run_times": {"this_property": ["Our DFT code, r²SCAN+rVV10 single point with Bader charges (28 atoms, 54 k-points): 24 s on 16 vCPUs (AMD EPYC)."]}}